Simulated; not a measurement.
{"formula": "SrAgAl", "space_group": "P2_1/c", "property": "orbital make-up of the electronic states", "method": {"name": "r²SCAN, with Löwdin's projections of the states", "program": "our DFT code", "known_error": "In our tests on 61 crystals, our DFT code and VASP agreed within 0.05 eV on a centre and 1 point on a share nine times in ten, but another choice of orbitals often changes a share by 10 to 60% of itself, and typically moves a centre by 0.1 eV, or by 0.3 for an early metal's d and 0.7 for a metal's p."}, "notes": ["Our DFT code projects the states on free atoms' orbitals, made orthogonal by Löwdin's method, and our own script averages over energy, so counts and shares are approximate.", "A shell's centre is the mean energy of the middle 80% of its filled states, over all its element's atoms, and its marks are the means around their 10% and 90% points. Its count includes its share of the bonds, so a formally empty shell has one too.", "Energies are from the Fermi level, and states are counted down to −12 eV, or −17 for Al 3p. A shell may have gaps between its marks, so its centre is a mean and needn't be a level. Weight in a distant band can pull a mark far out, and the centre too.", "Densities of states are of both spins, and are converged to about 5%, except beside narrow peaks and in dips. Those at the Fermi level are averaged over about 0.1 eV, so beside a steep edge they take in its tail.", "The rest of the states lies in shells that aren't named, such as most elements' outer s, or in no orbital, as between the atoms. Most metals' empty p shells aren't projected on, so their neighbours' counts and shares take in part of that weight.", "The empty d shell of Sr is projected on for the shares, and not for the counts.", "The d shell of Sr is wide enough to take in part of the neighbours' states, so its weight at the Fermi level can be too high."], "structure": {"cell": {"a": 6.389, "b": 6.577, "c": 8.333, "beta": 117.75}, "sites": [["Sr", "4e", 0.2117, 0.1392, 0.3899], ["Ag", "4e", 0.382, 0.6025, 0.3062], ["Al", "4e", 0.2266, 0.624, 0.5515]], "relaxed_in": "r²SCAN", "starting_structure": "a calculated one from the Alexandria database"}, "values": {"filled_shells": {"Ag 4d": {"electrons_per_atom": 9.8, "centre_eV": -5.33, "lower_mark_eV": -6.0, "upper_mark_eV": -4.8}, "Al 3p": {"electrons_per_atom": 2.9, "centre_eV": -1.88, "lower_mark_eV": -5.1, "upper_mark_eV": -0.4}}, "states_at_the_fermi_level_per_eV_per_atom": 0.45, "mean_states_per_eV_per_atom_in_ranges_from_the_fermi_level": {"−1.5 to 0 eV": 0.48, "−0.3 to 0 eV": 0.41, "0 to 0.3 eV": 0.5, "0 to 1.5 eV": 0.54}, "shares_at_the_fermi_level_percent": {"Al 3p": 46, "Sr 4d": 34, "Ag 4d": 4, "the rest": 16}, "states_at_the_fermi_level_per_eV_per_atom_of_its_element": {"Sr 4d": 0.45, "Ag 4d": 0.055, "Al 3p": 0.62}}, "ground_state": {"method": "r²SCAN", "program": "our DFT code", "energy_above_hull_meV_per_atom": 19, "magnetic_order": "none"}, "notes_on_the_results": {"notes": ["Within 1.5 eV of the Fermi level the density of states, per eV and atom and averaged over about 0.1 eV, is highest (0.76) at +1.15 eV. Within 1.5 eV of the Fermi level it is lowest (0.34) at the lower end of that range."]}, "run_times": {"this_property": ["Our DFT code, r²SCAN single point with density of states, 2 runs (12 atoms, 180 k-points, 990-point k-mesh for the density of states): 45 s each on 16 vCPUs (AMD EPYC).", "Of these, the runs added for the analysis of the shells (methods run: r²SCAN) used 12 vCPU-minutes.", "Of these, the runs added for the analysis of the Fermi level (methods run: r²SCAN) used 12 vCPU-minutes.", "A calculation may also rest on runs that weren't added for it."]}}